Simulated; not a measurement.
{"formula": "Sc6NpO12", "space_group": "R-3", "property": "electric field gradients and quadrupole couplings", "method": {"name": "r²SCAN+U (U = 1 eV on Np)", "program": "dft", "known_error": "In our tests on 74 crystals, none a known magnet or with a U, 83 quadrupole couplings lay typically 10% from the measured ones, but small ones can be far off, and in four salts with nearly degenerate d orbitals Fe's Mössbauer splittings were mostly 1.6 to 3 times too large."}, "notes": ["The gradients are for atoms at rest. Vzz is the tensor's principal value of largest size. A coupling is the size of eQVzz/h, for the isotope's tabulated quadrupole moment Q (Stone, IAEA, INDC(NDS)-0833, 2021). A site's number counts its element's sites in the structure's order.", "Spin–orbit coupling is left out, which can move the gradients at and beside Np. In our tests it moved some heavy elements' by next to nothing, and Bi's in Bi₂Se₃ by over half.", "The gradients are those of the magnetic state, whose order, uneven filling of the orbitals or slight distortion can give a site a gradient or an asymmetry that the structure's symmetry forbids. Where it makes a site's atoms differ, the largest is given. An NQR line leaves out the hyperfine field of that order, which would split it.", "The remaining notes are on the crystal's structure and ground state.", "The ground state's moments on neptunium are the spins alone, without the orbital moments that spin–orbit coupling brings. The real moments on neptunium, and their order, may be quite different, or they may vanish.", "With spin–orbit coupling a gap in r²SCAN+U is usually too narrow, so it needn't be nearer the real one than the gap without.", "r²SCAN+U can choose the wrong magnetic order, or give one to a crystal that really has none."], "caution": "The crystal's structure or ground state is in some doubt; see the notes after the results.", "values": {"sites": {"Sc": {"Vzz_1e21_V_per_m2": -4.04, "asymmetry": 0.66, "Vzz_axis": "at 27° to its shortest bond (to O)", "isotope": "45Sc", "quadrupole_coupling_size_MHz": 21.5, "highest_NQR_line_MHz": 4.39}, "Np": {"Vzz_1e21_V_per_m2": null}, "O1": {"Vzz_1e21_V_per_m2": 2.17, "asymmetry": 0.55, "isotope": "17O", "quadrupole_coupling_size_MHz": 1.34, "highest_NQR_line_MHz": 0.383}, "O2": {"Vzz_1e21_V_per_m2": 1.47, "asymmetry": 0.39, "isotope": "17O", "quadrupole_coupling_size_MHz": 0.913, "highest_NQR_line_MHz": 0.266}}}, "structure": {"cell": {"a": 9.407, "c": 8.795}, "sites": [["Sc", "18f", 0.0286, 0.2455, 0.6362], ["Np", "3a", 0, 0, 0], ["O", "18f", 0.0211, 0.1956, 0.8778], ["O", "18f", 0.0227, 0.2137, 0.3925]], "relaxed_in": "r²SCAN+U (U = 1 eV on Np)", "starting_structure": "a calculated one from the Alexandria database"}, "ground_state": {"method": "r²SCAN+U", "program": "dft", "energy_above_hull_meV_per_atom": 0, "magnetic_order": "ferromagnetic", "kind_of_order_is_decided_in_this_method": false}, "notes_on_the_results": {"notes": ["In 10²¹ V/m², Vzz comes out as +49.7 (asymmetry 0.00) at Np. That isn't given as a value, since the f shell may be partly filled, and this calculation can't be relied on for which of its orbitals are filled.", "The remaining notes are on the crystal's structure and ground state.", "The magnetic order is undecided, since the lowest states are too close to rank with confidence.", "The gap depends on the order: in r²SCAN+U and on the same k-points, another state, with opposed spins and no net moment, has a gap that is 0.08 eV wider.", "The electrons with a U may settle in several states, and this is the lowest that a search found in this cell."]}, "run_times": {"this_property": ["r²SCAN+U single point with electric field gradients (19 atoms, 160 k-points, spin-polarised): 23 s on 16 vCPUs (Intel Xeon)."]}}